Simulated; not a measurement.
{"title": "H₂O replacing NH₂ on (*N)₂(*NH)Si(NH₂), on amorphous Si₃N₄ with 4.3 NH₂ and 4.3 NH per nm², at site 2", "sort": "exchange of an end group", "process": "chemical etching, by neutral molecules or atoms in a vacuum, with no ions, light or solvent", "equation": "(*N)₂(*NH)Si(NH₂) + H₂O(g) → (*N)₂(*NH)Si(OH) + NH₃(g)", "notation": "A star marks an atom that is bound to the rest of the solid, a dot a dangling bond, and (g) one molecule or atom in the gas.", "surface": "amorphous Si₃N₄ with 4.3 NH₂ and 4.3 NH per nm². The values are those of this slab's site 2 alone, and a glass's other sites can differ widely, even with the same formula.", "molecules": ["H₂O, water"], "series": [{"series": "A molecule breaks one of a surface atom's bonds (the proton's relay: none; the surface: amorphous Si₃N₄ with 4.3 NH₂ and 4.3 NH per nm²; the site: 2; the bond: to NH₂; the atom's end groups: (NH₂); the atom's bonds to the solid: 3)", "what_changes": "the etchant", "here": "H₂O"}, {"series": "A molecule breaks one of a surface atom's bonds (the etchant: H₂O; the proton's relay: none; the atom's end groups: (NH₂); the atom's bonds to the solid: 3; the kind of bond: an end group's)", "what_changes": "the surface and its site", "here": "amorphous Si₃N₄ with 4.3 NH₂ and 4.3 NH per nm²; site 2; (*N)₂(*NH)Si(NH₂); bond to NH₂"}], "method": {"slab": "The slab was cut from a glass that learned NEP potentials quenched from the melt, and that r²SCAN+rVV10 relaxed to zero stress. Its lower part is held, and the cut bonds there are capped with H. The learned PET-MAD-S 1.6 annealed both the glass and the slab's top, and r²SCAN+rVV10 then chose among several forms. For this record DFT relaxed all but the 39 held atoms of the slab's 105 (Si₃₁N₄₆H₂₈), in a periodic cell of 10.73 by 10.87 Å at 87° (1.16 nm²) that is 22.5 Å high. The cell's sides and the held atoms' places were set beforehand, with our DFT code, another plane-wave PAW code.", "dft": "Plane-wave PAW DFT in VASP 6.6.1, with a cutoff of 500 eV, the Γ point alone, Gaussian smearing of 0.01 eV and a dipole correction. Each gas is one molecule in a box, at the same cutoff. The PAW datasets are VASP's H_GW, N_GW_new, O_GW_new and Si, whose projectors are applied in real space on slabs. Structures were converged on r²SCAN+rVV10's own forces, to 0.03 eV/Å unless a doubt says otherwise, by our optimiser, in which a learned potential only chooses the next point. Each energy is then a single point from a fresh start, with its total moment held at a whole number. Where a closed shell on a slab had orbitals that polarise easily, or a narrow gap, a start with opposed moments was tried too, and a triplet if that won, if the gap was narrow or, in r²SCAN+rVV10, if one atom had filled and empty levels close together. A molecule with a small gap was tried at other total moments. Other methods began from r²SCAN+rVV10's moments, and on a slab kept an open shell's total. The lowest state is given, and that search can miss a lower one. The values in HSE06-D3(BJ), rev-vdW-DF2 and RPBE are such single points on r²SCAN+rVV10's structures, and not those methods' own minima or saddles. RPBE has no dispersion term, so can put a state that dispersion binds, as it does a large adsorbed molecule, far too high. Short launches in RPBE start each run, seed its spins, and print the charges of r²SCAN+rVV10's orbitals, which they then hold still. Their energies and forces, of which VASP can warn, aren't used. HSE06's exact exchange is on VASP's coarser grid (PRECFOCK = Fast), which by an estimate puts about 1% of such cases off by 0.02 to 0.05 eV, or over 10% of a small value.", "search": "Paths were searched with the potential PET-MAD (PET-MAD-S 1.6, learned from r²SCAN without spin), with D3(BJ) added. From 1 choice of reacting atoms it relaxed 156 poses with the bonds half made, tried to climb from 8 of them to saddles, and drove the bonds from 42 other starts, and found 2 paths, repeats included. 2 of the lowest paths were then tried in DFT. The record gives one that runs downhill from the gas if there is one, and otherwise the lowest, preferring those without side reactions. Each saddle has a negative curvature in DFT, and was followed down on both sides. A lower path, or another reaction altogether, may exist. Any barrier between the gas and the path's start wasn't searched for in DFT. Beside those counts, a second search from 29 new starts, with another learned potential, offered DFT no further path. The lowest product was also sought by a second search, from new starts. DFT also relaxed an adsorbed form that an earlier search had met on this surface, for this step or another. That gave the adsorbed complex.", "zero_point_terms": "They are harmonic, from the vibrations of 11 atoms at and around the reacting bonds, with all the others held. DFT's are from central differences of 0.03 Å, which soften the turning of an X–H, so that a free H₂'s or HF's reads up to about 200i cm⁻¹. "}, "known_errors": ["Where 17 saddles from the same search were set against experiments, mostly for small molecules on silicon and metals, r²SCAN+rVV10's energy from the gas was off by 0.38 eV on average (70% of their mean size), and too low in 16. Against seven measured activation energies of eliminations from silanes, halodisilanes and germanes in the gas, r²SCAN+rVV10 with zero-point terms was off by 0.18 eV on average (8%), and missed our mark on the changes between like reactions (0.28 eV off, or about 100% of their mean size). On those molecules ωB97M-V (7%) and CCSD(T) (5%) met our marks. The highest step of one atom's removal didn't predict the measured activation energies of eight whole etches of Si and SiO₂, and missed our mark. Three of those, all by halogens or their atoms, had a stage for which no path to a stable product was found, and the other five were off by 0.8 eV on average (about 80%). These checks, and any counts of repeated searches, are from calculations in our DFT code, another code. The quickest 26 of 28 steps that were searched afresh in both codes had the same sort of outcome, though in one a search found only a part of the path. Their r²SCAN+rVV10 barriers and other energies differed by a mean 0.018 eV (under 2%), and by at most 0.05 eV but for two reaction energies (0.13 and 0.28 eV), whose searches probably found different products. The other 2 weren't compared.", "In a random 44 steps with a whole barrier, a harder search from another seed moved that by a mean 0.04 eV (3%), and lowered no highest saddle by over 0.05 eV, but in two it found only a barrier 0.3 or 0.5 eV (5 or 48%) higher. Of eight with a partial or stray path, it lowered one by 1.05 eV (75% of those barriers' mean). Of 11 with no barrier, it gave a saddle in one. ", "Energies are electronic ones, extrapolated to no smearing, with no zero-point, thermal or entropy terms and no spin–orbit coupling. They hold for this slab and coverage, and the slab's size wasn't varied for this case."], "doubts": ["This is one patch of 1.2 nm² of one glass, whose sites differ from each other and from other patches'. Its top has tetrahedra that share an edge, which may be unusually reactive.", "Some of these results are doubtful; see the notes after them."], "reacting_bonds": {"mechanism_searched": "The reacting Si atom gains OH, and the N atom from which it parts gains H.", "site_and_mechanism": "directly", "bonds_to_form": ["Si62–O106", "N94–H107"], "bonds_to_break": ["O106–H107", "Si62–N94"]}, "outcome": "Two saddles were found on the path.", "values": [{"quantity": "barrier, with further reactions", "definition": "The energy of saddle 1 less that of the adsorbed complex. It's the path's largest rise from a minimum to a later saddle. The path itself starts 0.24 eV above the latter, and no barrier between those two was calculated. It isn't that of the equation as written, since other bonds have changed too (in saddle 1, N48–Si62 parted or parting).", "eV": {"r²SCAN+rVV10": 1.63, "HSE06-D3(BJ)": 1.68, "rev-vdW-DF2": 1.54, "RPBE": 1.58}, "agreement": "The slab's 3 methods with dispersion span 0.14 eV, or 9% of r²SCAN+rVV10's value.", "zero_point_term_to_add_eV": {"r²SCAN+rVV10": -0.09}}, {"quantity": "saddle's energy from the gas, with further reactions", "definition": "The energy of saddle 1 less that of the reactants apart. It's negative where the saddle lies below the gas's level. It isn't that of the equation as written, since other bonds have changed too (in saddle 1, N48–Si62 parted or parting).", "eV": {"r²SCAN+rVV10": 0.9, "HSE06-D3(BJ)": 0.99, "rev-vdW-DF2": 0.87, "RPBE": 1.35}, "agreement": "The slab's 3 methods with dispersion agree on the sign, and span 0.12 eV, or 13% of r²SCAN+rVV10's value. RPBE, without dispersion, has the same sign as r²SCAN+rVV10.", "zero_point_term_to_add_eV": {"r²SCAN+rVV10": 0.03}}, {"quantity": "reverse barrier, with further reactions", "definition": "The energy of saddle 1 less that of intermediate 1. It's the largest such rise on the way back from the path's end. It isn't that of the equation as written, since other bonds have changed too (in saddle 1, N48–Si62 parted or parting; in intermediate 1, Si46–N55 and N48–Si62 parted).", "eV": {"r²SCAN+rVV10": 2.4, "HSE06-D3(BJ)": 2.3, "rev-vdW-DF2": 2.27, "RPBE": 2.48}, "agreement": "The slab's 3 methods with dispersion span 0.13 eV, or 5% of r²SCAN+rVV10's value.", "zero_point_term_to_add_eV": {"r²SCAN+rVV10": -0.13}}, {"quantity": "adsorption energy", "definition": "The energy of the adsorbed complex less that of the reactants apart. It's negative where the gas binds, before it reacts. Only places near the reacting sites were searched.", "eV": {"r²SCAN+rVV10": -0.73, "HSE06-D3(BJ)": -0.69, "rev-vdW-DF2": -0.67, "RPBE": -0.23}, "agreement": "The slab's 3 methods with dispersion agree on the sign, and span 0.06 eV, or 8% of r²SCAN+rVV10's value. RPBE, without dispersion, has the same sign as r²SCAN+rVV10.", "zero_point_term_to_add_eV": {"r²SCAN+rVV10": 0.12}}, {"quantity": "reaction energy, with further reactions", "definition": "The energy of the products apart less that of the reactants apart. It's negative where the step releases energy. The surface after was relaxed from this path's end, and may not be in its lowest form. It isn't that of the equation as written, since other bonds have changed too (in the surface after the step, Si46–N55 and N48–Si62 parted).", "eV": {"r²SCAN+rVV10": -0.21, "HSE06-D3(BJ)": -0.07, "rev-vdW-DF2": -0.26, "RPBE": -0.75}, "agreement": "The slab's 3 methods with dispersion agree on the sign, and span 0.19 eV, or 90% of r²SCAN+rVV10's value. RPBE, without dispersion, has the same sign as r²SCAN+rVV10.", "zero_point_term_to_add_eV": {"r²SCAN+rVV10": -0.02}}, {"quantity": "reaction energy to the lowest product found", "definition": "The same equation's energy, to the lowest product of a separate search over sites and conformers, which a learned potential proposed and DFT relaxed. No path to that product was calculated. This case's series take this value. Its route or site: directly. In it Si62 is bonded to O106, N68, N56 and N48; O106 is bonded to H108 and Si62.", "eV": {"r²SCAN+rVV10": -0.66, "HSE06-D3(BJ)": -0.58, "rev-vdW-DF2": -0.61, "RPBE": -0.68}, "agreement": "The slab's 3 methods with dispersion agree on the sign, and span 0.08 eV, or 12% of r²SCAN+rVV10's value. RPBE, without dispersion, has the same sign as r²SCAN+rVV10."}, {"quantity": "reaction energy before anything leaves, with further reactions", "definition": "The energy of the path's end less that of the reactants apart. It isn't that of the equation as written, since other bonds have changed too (in the path's end, Si46–N55 and N48–Si62 parted).", "eV": {"r²SCAN+rVV10": -0.76, "HSE06-D3(BJ)": -0.64, "rev-vdW-DF2": -0.81, "RPBE": -0.92}, "agreement": "The slab's 3 methods with dispersion agree on the sign, and span 0.17 eV, or 22% of r²SCAN+rVV10's value. RPBE, without dispersion, has the same sign as r²SCAN+rVV10.", "zero_point_term_to_add_eV": {"r²SCAN+rVV10": 0.05}}, {"quantity": "desorption energy of what leaves, with further reactions", "definition": "The energy of the products apart less that of the path's end. It includes the surface's relaxation afterwards, and no barrier to it was searched for. In r²SCAN+rVV10 its surface after the step lies 0.45 eV above the lowest product found, so a better way to the gas may need up to that much less. It isn't that of the equation as written, since other bonds have changed too (in the surface after the step, Si46–N55 and N48–Si62 parted; in the path's end, Si46–N55 and N48–Si62 parted).", "eV": {"r²SCAN+rVV10": 0.55, "HSE06-D3(BJ)": 0.57, "rev-vdW-DF2": 0.55, "RPBE": 0.17}, "agreement": "The slab's 3 methods with dispersion agree on the sign, and span 0.02 eV, or 4% of r²SCAN+rVV10's value. RPBE, without dispersion, has the same sign as r²SCAN+rVV10.", "zero_point_term_to_add_eV": {"r²SCAN+rVV10": -0.08}}], "notes": ["No rate is given, since the barrier or the vibrations that were calculated don't support one."], "states": {"about": "All of these are r²SCAN+rVV10's, unless a key names another method. An atom's number is its place in the cell, and a bonded neighbour is any atom within about 1.3 times the sum of the covalent radii, which at a saddle can be a mere contact. Energies count from the surface before the step, with any arriving gas far away. An imaginary wavenumber is from DFT's curvature along a direction that the optimiser's model gave, so its size is roughly a lower limit. Stiff vibrations are the harmonic ones above 1300 cm⁻¹, of the atoms around the reacting bonds alone. A slab's gap and edges are those of the whole thin slab at its k-points, surface states and underside included, so they aren't the material's own. Where a molecule has no bound empty level, its LUMO is a state of its box. The dipole is the whole cell's, and is positive where its positive end is on top. Bader's charges are from VASP's smooth valence density, in basins that critic2 found, and in tests lay up to 0.23 e from those of our DFT code (about 6% of Si's, and 10% of H's). ", "in_order": [{"state": "the surface before the step", "is": "a minimum", "lengths_Å": {"Si62–N94": 1.71}, "stiff_vibrations_per_cm": [1531, 3521, 3556, 3645], "bonded_neighbours_Å": {"Si62": "N68 1.71, N94 1.71, N56 1.81, N48 1.85", "N94": "H95 1.01, H96 1.01, Si62 1.71"}, "bader_charges_e": {"Si62": 3.07, "N94": -1.68}, "gap_eV": {"r²SCAN+rVV10": 3.74, "HSE06-D3(BJ)": 4.34}, "band_edges_from_the_vacuum_eV": {"r²SCAN+rVV10": {"highest_filled": -4.52, "lowest_empty": -0.78}, "HSE06-D3(BJ)": {"highest_filled": -5.17, "lowest_empty": -0.83}}, "dipole_e_Å": 0.48}, {"state": "the arriving gas", "is": "a molecule of H₂O", "lengths_Å": {"O106–H107": 0.96}, "stiff_vibrations_per_cm": [1629, 3778, 3882], "bonded_neighbours_Å": {"O106": "H107 0.96, H108 0.96", "H107": "O106 0.96"}, "bader_charges_e": {"O106": -1.25, "H107": 0.62}, "homo_lumo_gap_eV": {"r²SCAN+rVV10": 7.19, "HSE06-D3(BJ)": 7.95}}, {"state": "the adsorbed complex", "is": "a minimum off the path, the lowest that was found with the gas whole, which may lie at another site", "energy_eV": -0.73, "lengths_Å": {"O106–H107": 0.97, "H108–N72": 1.97, "H107–N68": 2.06}, "stiff_vibrations_per_cm": [1533, 1681, 3423, 3477, 3489, 3610, 3612], "bonded_neighbours_Å": {"N68": "H87 1.02, Si62 1.72, Si46 1.73", "N72": "H90 1.01, Si69 1.75, Si59 1.77", "O106": "H107 0.97, H108 0.98", "H107": "O106 0.97", "H108": "O106 0.98"}, "bader_charges_e": {"N68": -1.96, "N72": -1.95, "O106": -1.32, "H107": 0.63, "H108": 0.65, "sum over the atoms from the gas": -0.05}, "gap_eV": {"r²SCAN+rVV10": 3.9, "HSE06-D3(BJ)": 4.61}, "dipole_e_Å": 0.16}, {"state": "the path's start", "is": "a minimum", "energy_eV": -0.49, "lengths_Å": {"Si62–O106": 3.65, "N94–H107": 2.35, "O106–H107": 0.97, "Si62–N94": 1.73}}, {"state": "saddle 1", "is": "a saddle", "energy_eV": 0.9, "lengths_Å": {"Si62–O106": 2.17, "N94–H107": 1.21, "O106–H107": 1.31, "Si62–N94": 1.81}, "angles_deg": {"H107–O106–Si62": 67, "N94–Si62–O106": 72, "O106–H107–N94": 137, "Si62–N94–H107": 83}, "imaginary_wavenumber_per_cm": 952, "stiff_vibrations_per_cm": [1516, 1613, 1843, 3254, 3369, 3536, 3785], "bonded_neighbours_Å": {"Si62": "N68 1.69, N56 1.77, N94 1.81, N48 2.10, O106 2.17", "N94": "H95 1.02, H96 1.03, H107 1.21, Si62 1.81", "O106": "H108 0.96, Si62 2.17", "H107": "N94 1.21"}, "bader_charges_e": {"Si62": 3.02, "N94": -1.65, "O106": -1.34, "H107": 0.56}, "gap_eV": {"r²SCAN+rVV10": 3.84, "HSE06-D3(BJ)": 4.53}, "dipole_e_Å": 0.28}, {"state": "intermediate 1", "is": "a minimum", "energy_eV": -1.5, "lengths_Å": {"Si62–O106": 1.64, "N94–H107": 1.02, "O106–H107": 2.61, "Si62–N94": 1.84}, "stiff_vibrations_per_cm": [1454, 1632, 1639, 2558, 2851, 2942, 3489, 3749], "bonded_neighbours_Å": {"Si62": "O106 1.64, N68 1.69, N56 1.71, N94 1.84", "N94": "H107 1.02, H95 1.05, H96 1.07, Si62 1.84", "O106": "H108 0.97, Si62 1.64", "H107": "N94 1.02"}, "bader_charges_e": {"Si62": 3.13, "N94": -1.6, "O106": -1.49, "H107": 0.47}, "gap_eV": {"r²SCAN+rVV10": 3.69, "HSE06-D3(BJ)": 4.22}, "dipole_e_Å": 0.43, "other_bonds_since_the_reactants": "Si46–N48 formed, and Si46–N55 and N48–Si62 parted"}, {"state": "saddle 2", "is": "a saddle", "energy_eV": -0.42, "lengths_Å": {"Si62–O106": 1.64, "N94–H107": 1.01, "O106–H107": 2.62, "Si62–N94": 2.77}, "angles_deg": {"H107–O106–Si62": 91, "N94–Si62–O106": 75, "O106–H107–N94": 91, "Si62–N94–H107": 100}, "stiff_vibrations_per_cm": [1303, 1636, 1665, 2203, 3403, 3523, 3557, 3786], "bonded_neighbours_Å": {"Si62": "O106 1.64, N68 1.67, N56 1.72, N67 2.00", "N94": "H107 1.01, H95 1.02, H96 1.02", "O106": "H108 0.96, Si62 1.64", "H107": "N94 1.01"}, "bader_charges_e": {"Si62": 3.09, "N94": -1.29, "O106": -1.47, "H107": 0.43}, "gap_eV": {"r²SCAN+rVV10": 3.95, "HSE06-D3(BJ)": 4.54}, "dipole_e_Å": 0.3, "other_bonds_since_the_reactants": "Si46–N48 and Si62–N67 formed, and Si46–N55 and N48–Si62 parted"}, {"state": "the path's end", "is": "a minimum", "energy_eV": -0.76, "lengths_Å": {"Si62–O106": 1.64, "N94–H107": 1.02, "O106–H107": 3.15, "Si62–N94": 4.61}, "stiff_vibrations_per_cm": [1330, 1654, 1675, 1858, 3326, 3488, 3544, 3787], "bonded_neighbours_Å": {"Si62": "O106 1.64, N68 1.67, N56 1.73, N67 1.89", "N94": "H96 1.02, H107 1.02, H95 1.03", "O106": "H108 0.96, Si62 1.64", "H107": "N94 1.02"}, "bader_charges_e": {"Si62": 3.11, "N94": -1.3, "O106": -1.47, "H107": 0.41}, "gap_eV": {"r²SCAN+rVV10": 3.91, "HSE06-D3(BJ)": 4.52}, "dipole_e_Å": 0.36, "other_bonds_since_the_reactants": "Si46–N48 and Si62–N67 formed, and Si46–N55 and N48–Si62 parted"}, {"state": "the surface after the step", "is": "a minimum", "lengths_Å": {"Si62–O106": 1.64}, "stiff_vibrations_per_cm": [1330, 1783, 3801], "bonded_neighbours_Å": {"Si62": "O106 1.64, N68 1.66, N56 1.73, N67 1.90", "O106": "H108 0.96, Si62 1.64"}, "bader_charges_e": {"Si62": 3.1, "O106": -1.47}, "gap_eV": {"r²SCAN+rVV10": 4.02, "HSE06-D3(BJ)": 4.69}, "band_edges_from_the_vacuum_eV": {"r²SCAN+rVV10": {"highest_filled": -4.94, "lowest_empty": -0.92}, "HSE06-D3(BJ)": {"highest_filled": -5.56, "lowest_empty": -0.87}}, "dipole_e_Å": 0.23, "other_bonds_since_the_reactants": "Si46–N48 and Si62–N67 formed, and Si46–N55 and N48–Si62 parted"}, {"state": "the leaving gas", "is": "a molecule of NH₃", "lengths_Å": {"N94–H107": 1.01}, "stiff_vibrations_per_cm": [1662, 1666, 3448, 3569, 3572], "bonded_neighbours_Å": {"N94": "H107 1.01, H95 1.01, H96 1.01", "H107": "N94 1.01"}, "bader_charges_e": {"N94": -1.22, "H107": 0.41}, "homo_lumo_gap_eV": {"r²SCAN+rVV10": 6.21, "HSE06-D3(BJ)": 6.75}}]}, "structures": {"about": "Positions in Å of the reacting groups and the atoms that hold them, with the vacuum along +z. The minima and saddles are r²SCAN+rVV10's. The slab is periodic in its plane, so two bonded atoms may be printed a cell apart.", "the path's start": "N48 7.78 2.46 11.46; N56 4.74 1.26 12.20; Si62 6.44 1.76 12.54; N67 4.69 -1.58 12.60; N68 7.40 0.40 12.90; N94 6.15 2.71 13.95; H95 5.20 2.97 14.17; H96 6.83 3.40 14.24; O106 4.80 0.01 15.29; H107 5.24 0.84 15.06; H108 3.90 0.10 14.94", "saddle 1": "N48 7.79 2.44 11.47; N56 4.71 1.28 12.20; Si62 6.35 1.64 12.77; N67 4.67 -1.56 12.58; N68 7.48 0.39 12.93; N94 6.22 3.11 13.82; H95 5.48 3.73 13.49; H96 7.12 3.59 13.94; O106 5.77 1.01 14.76; H107 5.90 2.31 14.66; H108 4.84 0.78 14.85", "saddle 2": "N48 8.09 2.12 11.17; N56 4.50 1.03 12.29; Si62 5.67 0.20 13.25; N67 4.63 -1.45 12.77; N68 7.29 0.07 12.88; N94 5.85 2.76 14.29; H95 4.93 3.19 14.19; H96 6.55 3.45 14.02; O106 5.39 0.04 14.86; H107 5.99 2.55 15.27; H108 4.46 0.12 15.10", "the path's end": "N48 8.10 2.10 11.16; N56 4.51 1.03 12.31; Si62 5.68 0.09 13.18; N67 4.62 -1.44 12.81; N68 7.30 0.02 12.85; N94 4.77 4.36 14.64; H95 3.78 4.56 14.47; H96 5.00 4.75 15.55; O106 5.47 0.26 14.80; H107 4.85 3.36 14.74; H108 4.56 0.35 15.08"}, "notes_on_the_results": {"doubts": ["By intermediate 1, Si46–N55 and N48–Si62 parted too. The equation doesn't show that, and the energies include it."]}, "run_times": ["search for the step's paths with the learned potential PET-MAD and D3(BJ) (108 atoms): 8,854 s on 16 vCPUs (AMD EPYC).", "starts for a second search with the learned potential PET-MAD and D3(BJ) (108 atoms): 327 s on 8 vCPUs (AMD EPYC).", "searches for saddles and their ends with a learned potential, and not DFT (108 atoms): 161 s on one shared H100.", "r²SCAN+rVV10 relaxation in VASP, with the learned potential PET-MAD choosing the steps, 11 runs (104 to 108 atoms): 138 to 520 s each on 32 vCPUs (AMD EPYC, Intel Xeon).", "r²SCAN+rVV10 single point in VASP, after a rough start in RPBE, 16 runs (104 to 108 atoms): 127 to 641 s each on 32 vCPUs (AMD EPYC, Intel Xeon).", "r²SCAN+rVV10 relaxation of a molecule in VASP, with the learned potential PET-MAD choosing the steps, 3 runs (3 to 4 atoms): 79 to 98 s each on 8 vCPUs (AMD EPYC).", "r²SCAN+rVV10 single point of a molecule in VASP, after a rough start in RPBE, 3 runs (3 to 4 atoms): 91 to 117 s each on 8 vCPUs (AMD EPYC, Intel Xeon).", "r²SCAN+rVV10 search for saddles and their ends in VASP, with the learned potential PET-MAD choosing the steps (108 atoms): 3,897 s on 32 vCPUs (Intel Xeon).", "search for the lowest product with the learned potential PET-MAD and D3(BJ) (108 atoms): 379 s on 16 vCPUs (Intel Xeon).", "first guesses at the step's saddles with the learned potential PET-MAD and D3(BJ) (108 atoms): 404 s on 16 vCPUs (AMD EPYC).", "relaxations with a learned potential, and not DFT (104 atoms): 23 s on one shared H100.", "checks of the proposed structures with the learned potential PET-MAD and D3(BJ) (108 atoms): 49 s on 8 vCPUs (Intel Xeon).", "rev-vdW-DF2 single point in VASP, after a rough start in RPBE, 8 runs (104 to 108 atoms): 91 to 176 s each on 16 vCPUs (AMD EPYC, Intel Xeon).", "RPBE single point in VASP, after a rough start in RPBE, 8 runs (104 to 108 atoms): 63 to 117 s each on 16 vCPUs (AMD EPYC, Intel Xeon).", "HSE06-D3(BJ) single point in VASP, after a rough start in RPBE, 8 runs (104 to 108 atoms): 140 to 265 s each on 32 vCPUs (AMD EPYC, Intel Xeon).", "rev-vdW-DF2 single point of a molecule in VASP, after a rough start in RPBE, 2 runs (3 to 4 atoms): 31 to 38 s each on 8 vCPUs (AMD EPYC, Intel Xeon).", "RPBE single point of a molecule in VASP, after a rough start in RPBE, 2 runs (3 to 4 atoms): 15 to 19 s each on 8 vCPUs (AMD EPYC, Intel Xeon).", "HSE06-D3(BJ) single point of a molecule in VASP, after a rough start in RPBE, 2 runs (3 to 4 atoms): 24 to 25 s each on 8 vCPUs (AMD EPYC, Intel Xeon).", "r²SCAN+rVV10 force constants by finite differences in VASP, 7 runs (104 to 108 atoms): 1,520 to 3,377 s each on 32 vCPUs (AMD EPYC, Intel Xeon).", "r²SCAN+rVV10 force constants by finite differences in VASP, 2 runs (3 to 4 atoms): 425 to 427 s each on 8 vCPUs (AMD EPYC, Intel Xeon)."]}